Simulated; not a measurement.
{"formula": "Pd3Tl", "space_group": "I4/mmm", "property": "relaxed structure and formation energy", "method": {"name": "r²SCAN", "program": "dft", "known_error": "On alloys and other crystals with few anions or none in our tests, it missed measured formation enthalpies by 0.05 eV per atom and volumes by 1.5% on average. Its competing phases and elements may have used one too. Put on one zero, their energies agreed within 0.13 meV per atom in nine of ten, but about one magnetic run in fifty ended in another state."}, "notes": ["A learned potential took the relaxation's first steps, and DFT finished it. No distortion of lower symmetry was looked for, except any that an order of spins or orbitals brings, so the crystal may be unstable against one.", "The values with spin–orbit coupling rest on a further run, with no atom moved. All the others leave it out.", "The hull is built from a list of measured and predicted phases of these elements, in the same method. Most of those were relaxed by a learned potential and then loosely by DFT, which in a few left the potential's cell as it was.", "In our tests the cohesive energies of 22 transition metals missed by 0.4 eV per atom on average, and a compound carries its elements' errors in proportion.", "Without spin–orbit coupling, which lowers free atoms of Tl, Pb, Bi and Po, the cohesive energy is too high.", "The states at the Fermi level are averaged over about 0.1 eV.", "A label such as Pd1 counts that element's sites, in the structure's order.", "The formation energy is relative to fcc Pd (ferromagnetic in r²SCAN, unlike the real metal; the moments lower it by about 10 meV per atom) and hcp Tl.", "The relaxed crystal is itself among the listed phases, one from the Materials Project."], "values": {"formation_energy_eV_per_atom": -0.248, "energy_above_hull_meV_per_atom": 0, "cohesive_energy_eV_per_atom": 3.84, "band_gap_eV": 0.0, "states_at_fermi_level_per_eV_per_atom": 0.2, "unenhanced_sommerfeld_coefficient_mJ_per_K2_per_mol_of_atoms": 0.47, "density_g_per_cm3": 13.15, "volume_Å3_per_atom": 16.53, "magnetic_order": "none", "formation_energy_with_spin_orbit_eV_per_atom": -0.252, "band_gap_with_spin_orbit_eV": 0.0, "states_at_fermi_level_with_spin_orbit_per_eV_per_atom": 0.2, "dimensions_of_bonding": 3, "is_polar": false, "nearest_neighbours_Å": {"Pd–Pd": 2.82, "Pd–Tl": 2.83}, "neighbours": {"Pd1": "4 Tl at 2.83 Å and 8 Pd (4 at 2.84 and 4 at 2.93 Å) [cuboctahedron]", "Pd2": "8 Pd (4 at 2.82 and 4 at 2.93 Å) and 4 Tl at 2.83 Å [cuboctahedron]", "Pd3": "8 Pd (4 at 2.82 and 4 at 2.84 Å) and 4 Tl at 2.93 Å [cuboctahedron]", "Tl": "12 Pd (8 at 2.83 and 4 at 2.93 Å) [cuboctahedron]"}, "shortest_distances_of_other_pairs_Å": {"Tl–Tl": 3.87}, "lowest_mixture_of_other_formulas": [{"formula": "Pd5Tl2", "space_group": "Pnma", "share_of_atoms": 0.7, "formation_energy_eV_per_atom": -0.242, "structure_is_by_analogy": true}, {"formula": "Pd5Tl", "space_group": "C2/m", "share_of_atoms": 0.3, "formation_energy_eV_per_atom": -0.161, "structure_is_from": "Alexandria"}], "energy_above_that_mixture_meV_per_atom": -30}, "structure": {"cell": {"a": 4.137, "c": 15.452}, "sites": [["Pd", "4c", 0, 0.5, 0], ["Pd", "4d", 0, 0.5, 0.25], ["Pd", "4e", 0, 0, 0.1257], ["Tl", "4e", 0, 0, 0.3746]], "relaxed_in": "r²SCAN", "before_relaxation": {"source": "a calculated one from the Materials Project", "space_group": "I4/mmm", "cell": {"a": 4.145, "c": 15.466}, "sites": [["Pd", "4c", 0, 0.5, 0], ["Pd", "4d", 0, 0.5, 0.25], ["Pd", "4e", 0, 0, 0.1257], ["Tl", "4e", 0, 0, 0.3747]]}}, "notes_on_the_results": {"notes": ["Another structure of this formula, one from the Materials Project in space group I4/mmm too but with its atoms arranged differently, lies 6 meV per atom above the crystal.", "No lower state came from starting with parallel spins.", "It has no gap, as the valence and conduction bands overlap, by at least 0.68 eV.", "With spin–orbit coupling it has no gap, as the valence and conduction bands overlap by at least 0.57 eV. Without it there is none, as they overlap by at least 0.68 eV. The two overlaps come from different k-points, so a change in them needn't all be the coupling's."]}, "run_times": {"relaxation_and_ground_state": ["r²SCAN single point, 5 runs (8 atoms): from 7 s (64 k-points, spin-polarised) to 14 s (800 k-points) on 4 vCPUs (AMD EPYC), summing to 50 s.", "r²SCAN relaxation (8 atoms, 400 k-points, 5 steps): 12 s on 4 vCPUs (AMD EPYC).", "r²SCAN single point with band energies, 4 runs (8 atoms, 400 k-points): from 11 s (bands at 15 k-points) to 32 s (bands at 545 k-points) on 4 vCPUs, summing to 80 s.", "r²SCAN single point with density of states (8 atoms, 147 k-points, 1,176-point k-mesh for the density of states): 12 s on 4 vCPUs (AMD EPYC).", "r²SCAN+SOC single point with density of states (8 atoms, 147 k-points, 1,176-point k-mesh for the density of states): 8 s on 16 vCPUs (AMD EPYC).", "r²SCAN+SOC single point with band energies (8 atoms, 147 k-points, bands at 11 k-points): 20 s on 4 vCPUs (Intel Xeon 6975P-C).", "Together these used 14 vCPU-minutes."]}}